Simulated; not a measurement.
{"formula": "CsKMg2As2", "space_group": "P4mm", "property": "effective masses", "method": {"name": "r²SCAN+rVV10 without spin–orbit coupling or phonons, as the bare bands' conductivity masses, averaged over each edge's carriers at 300 K", "program": "The DFT code and BoltzTraP2 26.3.1", "known_error": "In our tests against HSE06 with spin–orbit coupling, r²SCAN's mean masses were 8% off for the electrons of 12 semiconductors and 13% off for the holes of nine, which were mostly too light."}, "notes": ["A carrier's mass is the harmonic mean over directions.", "The distance to the next band is the least at one k-point, among the states within 0.1 eV of the edge.", "Spin–orbit coupling splits a degenerate valence top, and can make the holes' density-of-states mass lighter.", "The remaining notes are on the crystal's structure and ground state.", "The gap in r²SCAN+rVV10 is typically 20 to 30% too narrow, by our tests."], "values": {"electron_mass_mₑ": 0.2, "electron_masses_by_direction_mₑ": {"in the ab plane": 0.19, "along c": 0.22}, "electron_density_of_states_mass_mₑ": 0.19, "effective_density_of_conduction_states_at_300_K_per_cm3": 2e+18, "conduction_bottom_at": "Γ", "distance_to_the_next_conduction_band_eV": 0.29, "hole_mass_mₑ": 0.8, "hole_masses_by_direction_mₑ": {"in the ab plane": 0.57, "along c": 3.9}, "hole_density_of_states_mass_mₑ": 2.1, "effective_density_of_valence_states_at_300_K_per_cm3": 7.4e+19, "valence_top_at": "Z", "distance_to_the_next_valence_band_eV": 0.0}, "structure": {"cell": {"a": 4.569, "c": 8.274}, "sites": [["Cs", "1a", 0, 0, 0], ["K", "1b", 0.5, 0.5, 0.2941], ["Mg", "2c", 0.5, 0, 0.6277], ["As", "1a", 0, 0, 0.4487], ["As", "1b", 0.5, 0.5, 0.8019]], "relaxed_in": "r²SCAN+rVV10", "starting_structure": "a calculated one from the Open Quantum Materials Database"}, "ground_state": {"method": "r²SCAN+rVV10", "program": "dft", "energy_above_hull_meV_per_atom": 16, "magnetic_order": "none"}, "notes_on_the_results": {"notes": ["Two bands meet at the valence top, to within 5 meV."]}, "run_times": {"this_property": ["r²SCAN+rVV10 single point with band energies, 3 runs (6 atoms, 75 k-points): from 7 s (bands at 1 k-point) to 10 s (bands at 143 k-points) on 4 vCPUs (Intel Xeon), summing to 25 s.", "r²SCAN+rVV10 single point with band energies, 4 runs (6 atoms, 75 k-points): from 4 s (bands at 246 k-points) to 17 s (bands at 320 k-points) on 16 vCPUs, summing to 34 s.", "BoltzTraP2, band interpolation and Boltzmann transport (6 atoms, 4 bands, 648 irreducible k-points): 17 s on 4 vCPUs (AMD EPYC).", "Together these used 12 vCPU-minutes."]}}